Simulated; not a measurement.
{"formula": "CaCu2O3", "space_group": "Cmmm", "property": "band gap and magnetic moments under pressure", "method": {"name": "r²SCAN, from cells of slightly less and more volume with the shape and atoms relaxed, at 0 K", "program": "dft", "known_error": "In our tests of r²SCAN on nine mostly stiff crystals without moments, the gap's dE/d ln V was on average 1.0 eV from the measured one and its dE/dP 7 meV per GPa, though a soft crystal's error per GPa can be many times that, and those tests say nothing of a magnet's slopes."}, "notes": ["The remaining notes are on the crystal's structure and ground state.", "r²SCAN can choose the wrong magnetic order, or give one to a crystal that really has none."], "caution": "Some of these results are doubtful; see the notes after them.", "structure": {"cell": {"a": 3.871, "b": 11.393, "c": 3.224}, "sites": [["Ca", "2a", 0, 0, 0], ["Cu", "4j", 0, 0.334, 0.5], ["O", "2c", 0.5, 0, 0.5], ["O", "4j", 0, 0.166, 0.5]], "relaxed_in": "r²SCAN", "starting_structure": "a calculated one from the Open Quantum Materials Database"}, "values": {"gap_slope_with_pressure_meV_per_GPa": 1.0, "gap_slope_with_log_volume_eV": -0.1, "least_direct_gap_slope_with_log_volume_eV": -0.26, "log_moment_slope_with_log_volume": 0.13, "hydrostatic_bulk_modulus_GPa": 99.1}, "ground_state": {"method": "r²SCAN", "program": "dft", "energy_above_hull_meV_per_atom": 41, "band_gap_eV": 1.03, "magnetic_order": "antiferromagnetic"}, "notes_on_the_results": {"notes": ["With 2% less and more volume (steps of 0.02 in ln V), and the shape and atoms relaxed, in the same magnetic order, the pressure changes by +2.07 and −1.89 GPa, which is a bulk modulus of 99.1 GPa. Each 1% of volume changes a by 0.18%, b by 0.13% and c by 0.69%.", "The r²SCAN gap changes by +2 meV when squeezed and by −2 meV when stretched, so dE/d ln V is −0.10 eV and dE/dP is 1.0 meV per GPa.", "The least direct gap changes by +5 meV when squeezed and by −5 meV when stretched, so its dE/d ln V is −0.26 eV and its dE/dP is 2.6 meV per GPa.", "The integral of the spin density's size, which is 0.24 μB per atom, changes by −0.27% when squeezed and by +0.25% when stretched, so d ln m/d ln V is 0.13.", "A slope of under 1 eV in the volume is within the method's error, so even its sign is unsure.", "The remaining notes are on the crystal's structure and ground state.", "Without a U, the gap in r²SCAN of a compound with moments on an open d shell can be several times too narrow."]}, "run_times": {"this_property": ["r²SCAN relaxation in a fixed cell, 7 runs (12 atoms, 300 k-points, spin-polarised): from 14 s (2 steps) to 21 s (3 steps) on 16 vCPUs (AMD EPYC), summing to 2.0 min.", "r²SCAN single point with band energies, 3 runs (12 atoms, 300 k-points, bands at 83 k-points, spin-polarised): 14 to 25 s each on 16 vCPUs, summing to 54 s.", "Together these used 47 vCPU-minutes."]}}